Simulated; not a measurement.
{"formula": "Y8RuPd2", "space_group": "C2/m", "property": "Bader charges", "method": {"name": "r²SCAN, with Bader's analysis of the density", "program": "our DFT code", "known_error": "In our tests on over 100 crystals, our DFT code's and VASP's mean charges of an element differed by 0.01 e in the median, and by about 0.3 e at most, in perchlorates, where our DFT code's match a calculation with all the electrons."}, "notes": ["Sites are numbered by element in the order of the structure's list, and are given only where an element's atoms differ by 0.05 e or more.", "A Bader charge is not an oxidation state: in a salt it's usually smaller, and in an alloy it also counts how the atoms share the space.", "Our own script averages the atoms' charges, and gives any maximum of the density on a bond between two like atoms of a non-metal or metalloid to those atoms.", "Electrons between the atoms, as in an electride, count as an atom's unless the density has a maximum there."], "caution": "The crystal's structure or ground state is in some doubt; see the notes after the results.", "values": {"mean_charges_e": {"Y": 1.15, "Ru": -3.52, "Pd": -2.85}, "charges_of_unlike_sites_e": {"Y1": 0.89, "Y2": 1.31, "Y3": 1.22, "Y4": 1.19}, "mean_basin_volumes_Å3": {"Y": 20.7, "Ru": 44.2, "Pd": 38.7}}, "structure": {"cell": {"a": 17.243, "b": 5.133, "c": 6.756, "beta": 106.19}, "sites": [["Y", "4i", 0.0897, 0, 0.4368], ["Y", "4i", 0.1643, 0, 0.9697], ["Y", "4i", 0.2995, 0, 0.6858], ["Y", "4i", 0.4668, 0, 0.2064], ["Ru", "2a", 0, 0, 0], ["Pd", "4i", 0.3104, 0, 0.2841]], "relaxed_in": "r²SCAN", "starting_structure": "a calculated one from the Alexandria database"}, "ground_state": {"method": "r²SCAN", "program": "our DFT code", "energy_above_hull_meV_per_atom": 51, "magnetic_order": "ferromagnetic"}, "notes_on_the_results": {"notes": ["The remaining notes are on the crystal's structure and ground state.", "DFT often gives a metal weak moments that the real one lacks, so this one's may not be real."]}, "run_times": {"this_property": ["Our DFT code, r²SCAN single point with Bader charges (11 atoms, 360 k-points, spin-polarised): 68 s on 16 vCPUs (AMD EPYC)."]}}